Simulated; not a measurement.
{"formula": "Fe5Si3", "space_group": "Cmmm", "property": "plasma frequency and Fermi velocity", "method": {"name": "r²SCAN", "program": "The DFT code and BoltzTraP2 26.3.1", "known_error": "In our tests on 28 metals, its plasma frequencies missed the measured ones by 13% in the median and were mostly too high, most of all in the magnets Fe and FeSn, at 1.7 and 2.6 times the measured."}, "notes": ["BoltzTraP2 interpolated the bands from 531 irreducible k-points. The sums over the Fermi surface are at 300 K, without spin–orbit coupling. The plasma frequency is Drude's, unscreened. All electrons are taken to have one mean free path λ, which isn't calculated. Correlations that make electrons heavier are left out.", "These are the figures of the magnetic order that is given, and can change much with that order.", "The remaining notes are on the crystal's structure and ground state.", "r²SCAN puts the magnetic metals Cr, Fe and Co too low in energy beside many of their compounds, so one that has been made can seem unstable, most of all where that element is among its competing phases.", "r²SCAN can give a metal moments that are too large, or that the real one lacks, and can choose the wrong order."], "caution": "The crystal's structure or ground state is in some doubt; see the notes after the results.", "values": {"plasma_frequency_eV": 2.42, "rms_fermi_velocity_1e5_m_per_s": 3.12, "resistivity_times_mean_free_path_1e-16_ohm_m2": 27.7, "lowest_plasma_frequency_eV": 0.85, "highest_plasma_frequency_eV": 3.46, "resistivity_times_mean_free_path_along_best_axis_1e-16_ohm_m2": 14.5, "resistivity_times_mean_free_path_along_worst_axis_1e-16_ohm_m2": 174}, "structure": {"cell": {"a": 5.525, "b": 7.798, "c": 3.872}, "sites": [["Fe", "2a", 0, 0, 0], ["Fe", "4e", 0.25, 0.25, 0], ["Fe", "4h", 0.2584, 0, 0.5], ["Si", "2b", 0.5, 0, 0], ["Si", "4j", 0, 0.2431, 0.5]], "relaxed_in": "r²SCAN", "starting_structure": "a calculated one from the Alexandria database"}, "ground_state": {"method": "r²SCAN", "program": "dft", "energy_above_hull_meV_per_atom": 38, "magnetic_order": "antiferromagnetic"}, "notes_on_the_results": {"notes": ["The plasma frequency is 3.46 eV along c, 2.20 along a and 0.85 along b, with a root mean square of 2.42. On their own k-mesh, these sums have 0.24 states per eV and atom at the Fermi level.", "The resistivity times λ is 14.5 × 10⁻¹⁶ Ω m² along c, 29.6 along a and 174 along b, with a harmonic mean of 27.7.", "The remaining notes are on the crystal's structure and ground state.", "Another structure of this formula, a measured one (COD 9009219) in space group P6_3/mcm, lies 31 meV per atom below the crystal."]}, "run_times": {"this_property": ["r²SCAN single point with band energies, 6 runs (16 atoms, 640 k-points, spin-polarised): from 32 s (bands at 84 k-points) to 48 s (bands at 320 k-points) on 16 vCPUs (AMD EPYC), summing to 4.1 min.", "BoltzTraP2, band interpolation and Boltzmann transport, 3 runs (16 atoms, 12 bands): from 3 s (84 irreducible k-points) to 4 s (531 irreducible k-points) on 4 vCPUs (Intel Xeon), summing to 11 s.", "Together these used 66 vCPU-minutes."]}}